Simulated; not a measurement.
{"formula": "Al7BN8", "space_group": "Cm", "property": "a dopant's or impurity's charge states, levels and formation energy", "of": {"defect": "Cr on B's site"}, "series": ["Guests on B's site in Al7BN8 (Cm)", "Cr on B's site in different crystals"], "results": {"r²SCAN": {"method": {"name": "r²SCAN supercell at one k-point, searched from several starting structures in PBEsol, corrected for its size, and set against HSE06's band edges, with the energies of the states that are stable or nearly so from a larger supercell of 240 atoms", "program": "VASP 6.6.1 for the supercells and the alignment of the band edges, and our DFT code for the host's permittivities, gap in HSE06 and competing phases, with our own scripts for the search, the relaxations and the size correction", "known_error": "As it's run here, against 45 measured levels of 3d metals on a site (19 in Si or Ge), this method was 0.21 eV off on average, or 17% of the gap (101% at worst), and mostly too high, where guessing mid-gap is 24% off. Any that it didn't find in the gap (8) count as at its edge. That missed our pass mark, since it often mistook the change from one guest to another. As it's run here, 30 levels of 3d metals were 0.19 eV from measured ones on average, or 22% of their mean depth, and mostly too high. Any that it didn't find in the gap (1) count as at its edge. The tests of the method as it's run here weren't blind: the calculation, and our rules for which values count, were refined after results on those cases had been seen, though nothing was fitted to them. With earlier builds and no larger supercell, a blind test passed our mark on 28 levels of Ti to Cu, nearly all in tetrahedral semiconductors, whose depths were 0.18 eV from measured ones on average (21% of the mean depth), though both in gaps of over 3.5 eV were 0.8 eV too high. Formation energies were checked only for 8 interstitial 3d metals in Si, and were 0.43 eV (16%) from measured ones on average, and mostly too low.", "formation_energies": "They are VASP's, all lowered by 0.05 eV, which is our DFT code's difference from it on single points at a charge of 0, each with its own elements. That is because VASP's PAW files here are lighter."}, "values": {"host_band_gap_in_HSE06_eV": 5.08, "stable_charges": [3, 2, 1, 0, -1, -2], "transition_levels": [{"charges": "+3/+2", "above_valence_band_eV": 0.06, "below_conduction_band_eV": 5.02}, {"charges": "+2/+1", "above_valence_band_eV": 0.47, "below_conduction_band_eV": 4.62}, {"charges": "+1/0", "above_valence_band_eV": 2.38, "below_conduction_band_eV": 2.71}, {"charges": "0/-1", "above_valence_band_eV": 3.37, "below_conduction_band_eV": 1.72}, {"charges": "-1/-2", "above_valence_band_eV": 4.71, "below_conduction_band_eV": 0.38}], "formation_energy_with_fermi_level_at_valence_band_top_eV": {"+3": -3.74, "+2": -3.67, "+1": -3.21, "0": -0.83, "-1": 2.54, "-2": 7.25, "-3": 12.68}, "formation_energy_with_fermi_level_in_mid_gap_eV": -0.83, "growth_for_these_energies": {"favours_the_defect": "most", "chemical_potentials_from_elements_at_0_K_eV": {"Cr": -0.72, "B": -1.72}, "in_equilibrium_with": ["the phases into which the crystal would decompose, in its place", "solid CrN from the Materials Project", "solid BN from the Materials Project"]}, "unpaired_electrons": {"+3": 0, "+2": 1, "+1": 2, "0": 3, "-1": 4, "-2": 5}, "capture_of_a_carrier": {"charge_before": 1, "captures": "electron", "zero_phonon_line_eV": 2.71, "relaxation_energy_eV": 0.82, "mean_phonon_energy_meV": 88, "huang_rhys_factor": 9.3, "classical_barrier_to_nonradiative_capture_eV": 1.09, "emission_peak_if_radiative_eV": 1.89, "emission_width_at_300_K_eV": 0.65}}, "bader_charges": {"method": "Bader's partition of r²SCAN's density in our DFT code, on VASP's structures and spins, in units of e. They are usually much smaller than formal charges.", "by_the_cell's_charge": {"+3": {"guest": 1.91, "atom_that_it_replaces": 2.16, "nearest_neighbours": [{"element": "N", "count": 4, "mean_charge": -1.84, "in_the_perfect_crystal": -2.41}]}, "+2": {"guest": 1.85, "atom_that_it_replaces": 2.16, "nearest_neighbours": [{"element": "N", "count": 4, "mean_charge": -1.99, "in_the_perfect_crystal": -2.41}]}, "+1": {"guest": 1.76, "atom_that_it_replaces": 2.16, "nearest_neighbours": [{"element": "N", "count": 4, "mean_charge": -2.14, "in_the_perfect_crystal": -2.41}]}, "0": {"guest": 1.6, "atom_that_it_replaces": 2.16, "nearest_neighbours": [{"element": "N", "count": 4, "mean_charge": -2.28, "in_the_perfect_crystal": -2.41}]}, "−1": {"guest": 1.29, "atom_that_it_replaces": 2.16, "nearest_neighbours": [{"element": "N", "count": 4, "mean_charge": -2.38, "in_the_perfect_crystal": -2.41}]}, "−2": {"guest": 0.87, "atom_that_it_replaces": 2.16, "nearest_neighbours": [{"element": "N", "count": 4, "mean_charge": -2.45, "in_the_perfect_crystal": -2.41}]}}}, "second_code": {"method": "Our DFT code repeated the stable states in r²SCAN as single points on VASP's structures and spins, with its own PAW files and its own energies of the elements. It then searched each for a lower electronic state, with the spin free and the atoms held. The structures, the band edges, any change in a larger supercell and any hydrogen-like estimate are taken from the first calculation, so those aren't checked.", "levels_above_valence_band": {"(+3/+2)": {"VASP_eV": 0.06, "dft_eV": 0.08, "difference_as_percent_of_the_gap": 0.4}, "(+2/+1)": {"VASP_eV": 0.47, "dft_eV": 0.47, "difference_as_percent_of_the_gap": 0.1}, "(+1/0)": {"VASP_eV": 2.38, "dft_eV": 2.38, "difference_as_percent_of_the_gap": 0.0}, "(0/−1)": {"VASP_eV": 3.37, "dft_eV": 3.36, "difference_as_percent_of_the_gap": -0.1}, "(−1/−2)": {"VASP_eV": 4.71, "dft_eV": 4.7, "difference_as_percent_of_the_gap": -0.1}}, "formation_energy_from_the_elements_in_mid_gap": {"VASP_eV": 0.23, "dft_eV": 0.17, "difference_as_percent": -23.1}, "search_by_charge": {"+3": "It found no state more than 0.05 eV lower.", "+2": "It found no state more than 0.05 eV lower.", "+1": "It found no state more than 0.05 eV lower.", "0": "It found no state more than 0.05 eV lower.", "−1": "It found no state more than 0.05 eV lower.", "−2": "It found no state more than 0.05 eV lower."}}, "g0w0": {"method": "Our DFT code ran G₀W₀ from r²SCAN, without spin–orbit coupling, on the host's own cell, with a k-mesh of 3×3×3, and on the defect's closed shells, with the supercell's 96 sites and one k-point. A closed shell's quasiparticle gives the level with the atoms held, and our own code corrects that for the cell's size, taking its charge as a point. VASP's energy of the relaxation that follows is added where an electron leaves, and subtracted where one arrives. A level that takes several electrons at once is the mean of its steps. These levels weren't converged in the cell's size or checked against measurements, and a d or f level can depend strongly on the functional from which G₀W₀ starts.", "host's_gap_eV": 5.84, "levels": {"(+3/+2)": {"r²SCAN's_level_as_percent_of_HSE06's_gap": 1, "G₀W₀'s_level_above_its_valence_band_eV": 0.24, "as_percent_of_its_gap": 4, "steps": [{"from_charge": 3, "to_charge": 2, "G₀W₀'s_level_with_the_atoms_held_eV": 0.78, "r²SCAN's_relaxation_energy_eV": 0.62, "change_in_a_larger_supercell_eV": 0.08}]}}}}, "HSE06": {"method": {"name": "HSE06 supercell at one k-point, with the atoms relaxed from where r²SCAN left them after a search in PBEsol, and corrected for its size, with r²SCAN's changes of energy in a larger supercell of 240 atoms", "program": "Our DFT code, after the semilocal runs in VASP 6.6.1, with our own scripts for the search, the relaxations and the size correction", "known_error": "As it's run here, against 45 measured levels of 3d metals on a site (19 in Si or Ge), this method was 0.18 eV off on average, or 16% of the gap (101% at worst), where guessing mid-gap is 24% off. Any that it didn't find in the gap (7) count as at its edge. That missed our pass mark, since it often mistook the change from one guest to another. As it's run here, 30 levels of 3d metals were 0.18 eV from measured ones on average, or 21% of their mean depth. Any that it didn't find in the gap (5) count as at its edge. The tests of the method as it's run here weren't blind: the calculation, and our rules for which values count, were refined after results on those cases had been seen, though nothing was fitted to them."}, "values": {"host_band_gap_eV": 5.04, "stable_charges": [1, 0, -1, -2], "transition_levels": [{"charges": "+1/0", "above_valence_band_eV": 1.95, "below_conduction_band_eV": 3.09}, {"charges": "0/-1", "above_valence_band_eV": 2.98, "below_conduction_band_eV": 2.07}, {"charges": "-1/-2", "above_valence_band_eV": 4.64, "below_conduction_band_eV": 0.4}], "capture_of_a_carrier": {"charge_before": -1, "captures": "hole", "zero_phonon_line_eV": 2.98, "relaxation_energy_eV": 0.84, "mean_phonon_energy_meV": 78, "huang_rhys_factor": 10.7, "classical_barrier_to_nonradiative_capture_eV": 1.37, "emission_peak_if_radiative_eV": 2.14, "emission_width_at_300_K_eV": 0.63}}}, "DD-RSH-CAM": {"method": {"name": "DD-RSH-CAM supercell at one k-point, with the atoms relaxed from where r²SCAN left them after a search in PBEsol, and corrected for its size, with r²SCAN's changes of energy in a larger supercell of 240 atoms", "program": "Our DFT code, after the semilocal runs in VASP 6.6.1, with our own scripts for the search, the relaxations and the size correction", "known_error": "As it's run here, against 42 measured levels of 3d metals on a site (19 in Si or Ge), this method was 0.23 eV off on average, or 19% of the gap (89% at worst), where guessing mid-gap is 24% off. Any that it didn't find in the gap (7) count as at its edge. That missed our pass mark, since it often mistook the change from one guest to another. It gave no value for 3 more. As it's run here, 27 levels of 3d metals were 0.44 eV from measured ones on average, or 51% of their mean depth. We count that as a miss. Any that it didn't find in the gap (7) count as at its edge. It gave no value for 3 more, which may be the harder ones. The tests of the method as it's run here weren't blind: the calculation, and our rules for which values count, were refined after results on those cases had been seen, though nothing was fitted to them."}, "values": {"host_band_gap_eV": 5.89, "stable_charges": [1, 0, -1, -2, -3], "transition_levels": [{"charges": "+1/0", "above_valence_band_eV": 1.91, "below_conduction_band_eV": 3.98}, {"charges": "0/-1", "above_valence_band_eV": 3.35, "below_conduction_band_eV": 2.55}, {"charges": "-1/-2", "above_valence_band_eV": 5.49, "below_conduction_band_eV": 0.41}, {"charges": "-2/-3", "above_valence_band_eV": 5.53, "below_conduction_band_eV": 0.36}], "capture_of_a_carrier": {"charge_before": -1, "captures": "hole", "zero_phonon_line_eV": 3.35, "relaxation_energy_eV": 0.98, "mean_phonon_energy_meV": 78, "huang_rhys_factor": 12.7, "classical_barrier_to_nonradiative_capture_eV": 1.42, "emission_peak_if_radiative_eV": 2.36, "emission_width_at_300_K_eV": 0.68}}}}, "agreement": "The functionals r²SCAN, HSE06 and DD-RSH-CAM agree that this defect can turn positive (a donor level) or negative (an acceptor level), but not on its charges: in r²SCAN it is stable at a charge of +3, +2, +1, 0, −1 and −2; in HSE06 at +1, 0, −1 and −2; in DD-RSH-CAM at +1, 0, −1, −2 and −3. A level counts here however deep it is, and needn't dope the crystal. Of the levels that can be compared, (+1/0) differs most: r²SCAN, HSE06 and DD-RSH-CAM put it 47%, 39% and 32% of the way up their gaps, and differ by 15% of the gap. These results aren't independent: the hybrids start from r²SCAN's structures and spins, or from each other's, and try no other charge, and r²SCAN takes HSE06's band edges.", "formation_energy_from_the_elements_in_mid_gap": {"about": "The guest comes from its element at 0 K, and any atom that it replaces returns to its own, so no compound limits their chemical potentials. The Fermi level is in the middle of HSE06's gap, and each method has its own lowest charge there. The elements have r²SCAN's structures and magnetic orders in each method, but for weak moments and moves worth under 0.05 eV, and any change that r²SCAN found in a larger supercell is added in each. Unless it's noted otherwise, the r²SCAN and rev-vdW-DF2 values are VASP's, shifted by our DFT code's difference from it on single points in r²SCAN. The HSE06 value comes from the same code and supercells as its levels, with no dispersion forces. The rev-vdW-DF2 value comes from single points in VASP on r²SCAN's structures and spins, at each charge within 0.5 eV of the lowest in r²SCAN. HSE06's and rev-vdW-DF2's formation energies haven't been checked against measurements. The charge in mid-gap is 0 in r²SCAN, 0 in HSE06, +1 in rev-vdW-DF2. HSE06's value rests on elemental Cr, and a hybrid is poorly suited to a magnetic metal.", "r²SCAN": {"program": "VASP, shifted towards our DFT code", "charge": 0, "energy_eV": 0.17}, "HSE06": {"program": "our DFT code", "charge": 0, "energy_eV": 0.03, "by_charge_with_fermi_level_at_valence_band_top_eV": {"+1": -1.92, "0": 0.03, "−1": 3.01, "−2": 7.66}}, "rev-vdW-DF2": {"program": "VASP, shifted towards our DFT code", "charge": 1, "energy_eV": 0.9}, "agreement": {"on_the_sign": "too near zero to tell", "spread_eV": 0.87, "spread_as_percent_of_the_mean_size": 237}}, "explaining_quantities": {"about": "These are for the first supercell, and the charges that came out stable, except those whose energy is only an estimate. Each functional relaxes from the last one's structure, and stops once it's predicted to gain under 8 meV more (16 in r²SCAN, after its first step), so distances may be a few hundredths of an Å off its own minimum, or still the last one's. One k-point can split bonds that should be equal, by as much as 6% for a soft centre in a narrow gap, and so a splitting of that size doesn't show a real distortion. A guest's move off its site may be false too. Orbitals are Kohn–Sham ones at the supercell's one k-point, which misses the band edges, and count from that functional's own valence-band top with no correction for the cell's charge, so they aren't transition levels. The nearest atoms needn't all be bonded.", "host_band_edges_on_r²SCAN's_structure_with_the_mean_potentials_aligned": {"r²SCAN": {"valence_band_top_eV": 0.0, "conduction_band_bottom_eV": 4.35}, "HSE06": {"valence_band_top_eV": -0.65, "conduction_band_bottom_eV": 4.43}}, "host_static_permittivity_in_r²SCAN_principal_values": [8.9, 9.5, 9.6], "r²SCAN": {"moments_and_shares": "within VASP's atomic spheres", "nearest_atoms_of_the_replaced_atom_Å": {"N": [1.63, 1.68, 1.71, 1.71]}, "by_charge": {"+3": {"nearest_atoms_Å": {"N": [1.75, 1.76, 1.77, 1.77]}, "guest_off_its_site_Å": 0.08, "largest_move_of_a_host_atom_Å": 0.13, "the_cell's_moment_μB": 0, "highest_filled_orbital": {"eV": -0.28, "percent_on_the_guest": 0}, "lowest_empty_orbital": {"eV": 0.58, "percent_on_the_guest": 71}}, "+2": {"no_atom_moved_in_this_functional": true, "nearest_atoms_Å": {"N": [1.81, 1.82, 1.84, 1.84]}, "guest_off_its_site_Å": 0.1, "largest_move_of_a_host_atom_Å": 0.16, "the_cell's_moment_μB": 1, "moment_on_the_guest_μB": 1.06, "highest_filled_orbital": {"eV": -0.03, "percent_on_the_guest": 58}, "lowest_empty_orbital": {"eV": 0.46, "percent_on_the_guest": 69}}, "+1": {"no_atom_moved_in_this_functional": true, "nearest_atoms_Å": {"N": [1.88, 1.89, 1.9, 1.9]}, "guest_off_its_site_Å": 0.12, "largest_move_of_a_host_atom_Å": 0.23, "the_cell's_moment_μB": 2, "moment_on_the_guest_μB": 1.85, "highest_filled_orbital": {"eV": 0.2, "percent_on_the_guest": 63}, "lowest_empty_orbital": {"eV": 2.21, "percent_on_the_guest": 72}}, "0": {"nearest_atoms_Å": {"N": [1.98, 1.99, 1.99, 2.0]}, "guest_off_its_site_Å": 0.18, "largest_move_of_a_host_atom_Å": 0.38, "the_cell's_moment_μB": 3, "moment_on_the_guest_μB": 2.54, "highest_filled_orbital": {"eV": 1.68, "percent_on_the_guest": 70}, "lowest_empty_orbital": {"eV": 2.69, "percent_on_the_guest": 78}}, "-1": {"nearest_atoms_Å": {"N": [2.04, 2.1, 2.11, 2.13]}, "guest_off_its_site_Å": 0.17, "largest_move_of_a_host_atom_Å": 0.47, "the_cell's_moment_μB": 4, "moment_on_the_guest_μB": 3.17, "highest_filled_orbital": {"eV": 2.6, "percent_on_the_guest": 81}, "lowest_empty_orbital": {"eV": 3.67, "percent_on_the_guest": 81}}, "-2": {"nearest_atoms_Å": {"N": [2.13, 2.19, 2.2, 2.2]}, "guest_off_its_site_Å": 0.08, "largest_move_of_a_host_atom_Å": 0.52, "the_cell's_moment_μB": 5, "moment_on_the_guest_μB": 3.59, "highest_filled_orbital": {"eV": 3.65, "percent_on_the_guest": 84}, "lowest_empty_orbital": {"eV": 5.16, "percent_on_the_guest": 1}}}}, "HSE06": {"moments_and_shares": "Hirshfeld's and Voronoi's, in our DFT code", "nearest_atoms_of_the_replaced_atom_Å": {"N": [1.63, 1.68, 1.71, 1.71]}, "by_charge": {"+1": {"nearest_atoms_Å": {"N": [1.87, 1.88, 1.88, 1.88]}, "guest_off_its_site_Å": 0.1, "largest_move_of_a_host_atom_Å": 0.21, "the_cell's_moment_μB": 2, "moment_on_the_guest_μB": 1.9, "highest_filled_orbital": {"eV": -0.22, "percent_on_the_guest": 8}, "lowest_empty_orbital": {"eV": 3.31, "percent_on_the_guest": 56}}, "0": {"nearest_atoms_Å": {"N": [1.97, 1.98, 1.99, 2.02]}, "guest_off_its_site_Å": 0.17, "largest_move_of_a_host_atom_Å": 0.39, "the_cell's_moment_μB": 3, "moment_on_the_guest_μB": 2.7, "highest_filled_orbital": {"eV": 1.14, "percent_on_the_guest": 47}, "lowest_empty_orbital": {"eV": 3.75, "percent_on_the_guest": 62}}, "-1": {"nearest_atoms_Å": {"N": [2.04, 2.12, 2.12, 2.13]}, "guest_off_its_site_Å": 0.16, "largest_move_of_a_host_atom_Å": 0.48, "the_cell's_moment_μB": 4, "moment_on_the_guest_μB": 3.46, "highest_filled_orbital": {"eV": 2.08, "percent_on_the_guest": 62}, "lowest_empty_orbital": {"eV": 5.0, "percent_on_the_guest": 63}}, "-2": {"nearest_atoms_Å": {"N": [2.15, 2.21, 2.21, 2.21]}, "guest_off_its_site_Å": 0.08, "largest_move_of_a_host_atom_Å": 0.54, "the_cell's_moment_μB": 5, "moment_on_the_guest_μB": 4.07, "highest_filled_orbital": {"eV": 3.44, "percent_on_the_guest": 68}, "lowest_empty_orbital": {"eV": 5.86, "percent_on_the_guest": 1}}}}, "DD-RSH-CAM": {"moments_and_shares": "Hirshfeld's and Voronoi's, in our DFT code", "nearest_atoms_of_the_replaced_atom_Å": {"N": [1.63, 1.68, 1.71, 1.71]}, "by_charge": {"+1": {"nearest_atoms_Å": {"N": [1.87, 1.88, 1.88, 1.88]}, "guest_off_its_site_Å": 0.11, "largest_move_of_a_host_atom_Å": 0.21, "the_cell's_moment_μB": 2, "moment_on_the_guest_μB": 2.02, "highest_filled_orbital": {"eV": -0.26, "percent_on_the_guest": 0}, "lowest_empty_orbital": {"eV": 4.32, "percent_on_the_guest": 54}}, "0": {"nearest_atoms_Å": {"N": [1.97, 1.98, 1.99, 2.03]}, "guest_off_its_site_Å": 0.17, "largest_move_of_a_host_atom_Å": 0.39, "the_cell's_moment_μB": 3, "moment_on_the_guest_μB": 2.77, "highest_filled_orbital": {"eV": 0.41, "percent_on_the_guest": 27}, "lowest_empty_orbital": {"eV": 5.06, "percent_on_the_guest": 61}}, "-1": {"nearest_atoms_Å": {"N": [2.06, 2.14, 2.14, 2.14]}, "guest_off_its_site_Å": 0.15, "largest_move_of_a_host_atom_Å": 0.49, "the_cell's_moment_μB": 4, "moment_on_the_guest_μB": 3.57, "highest_filled_orbital": {"eV": 1.47, "percent_on_the_guest": 51}, "lowest_empty_orbital": {"eV": 6.58, "percent_on_the_guest": 47}}, "-2": {"nearest_atoms_Å": {"N": [2.19, 2.23, 2.23, 2.24]}, "guest_off_its_site_Å": 0.08, "largest_move_of_a_host_atom_Å": 0.57, "the_cell's_moment_μB": 5, "moment_on_the_guest_μB": 4.21, "highest_filled_orbital": {"eV": 3.17, "percent_on_the_guest": 67}, "lowest_empty_orbital": {"eV": 6.77, "percent_on_the_guest": 1}}, "-3": {"nearest_atoms_Å": {"N": [2.06, 2.12, 2.12, 2.12]}, "guest_off_its_site_Å": 0.14, "largest_move_of_a_host_atom_Å": 0.48, "the_cell's_moment_μB": 4, "moment_on_the_guest_μB": 3.55, "highest_filled_orbital": {"eV": 3.36, "percent_on_the_guest": 0}, "lowest_empty_orbital": {"eV": 6.39, "percent_on_the_guest": 53}}}}}, "structure": {"host": {"relaxed_in": "r²SCAN", "relaxed_by": "our DFT code", "cell": {"a": 9.766, "b": 6.092, "c": 7.183, "beta": 132.7}, "sites": [["Al", "2a", 0, 0, 0], ["Al", "2a", 0.0951, 0, 0.6771], ["Al", "2a", 0.5158, 0, 0.004], ["Al", "4b", 0.2637, 0.2519, 0.5113], ["Al", "4b", 0.3422, 0.2447, 0.1726], ["B", "2a", 0.5887, 0, 0.6741], ["N", "2a", 0.3234, 0, 0.0039], ["N", "2a", 0.4203, 0, 0.671], ["N", "2a", 0.7938, 0, 0.9766], ["N", "2a", 0.9055, 0, 0.6749], ["N", "4b", 0.0727, 0.2707, 0.5221], ["N", "4b", 0.1504, 0.2458, 0.1743]], "starting_structure": "an ordered model of a disordered alloy, made by putting other elements into a structure from the Materials Project or the Crystallography Open Database and relaxing it with the learned potential PET-OMat"}, "defect_in_r²SCAN": {"supercell_vectors_Å": [[9.766, 0.0, 0.005], [4.883, -9.137, 0.003], [-0.018, 0.0, -10.558]], "the_16_nearest_atoms_from_the_guest_by_charge_Å": {"+3": [["N", -1.75, 0.0, -0.01], ["N", 0.48, 0.0, 1.69], ["N", 0.53, 1.47, -0.83], ["N", 0.53, -1.47, -0.83], ["N", 2.97, 0.0, 0.02], ["Al", 2.46, 0.0, 1.79], ["Al", -2.47, 0.0, 1.85], ["Al", 2.54, -1.55, -0.86], ["Al", 2.54, 1.55, -0.86], ["Al", -0.06, -1.53, -2.75], ["Al", -0.06, 1.53, -2.75], ["Al", -2.54, -1.61, -0.9], ["Al", -2.54, 1.62, -0.9], ["Al", -0.05, -3.16, 0.06], ["Al", -0.05, 3.15, 0.06], ["Al", -0.05, 1.64, 2.74]], "+2": [["N", 0.45, 0.0, 1.76], ["N", -1.82, 0.0, -0.01], ["N", 0.54, 1.52, -0.88], ["N", 0.54, -1.52, -0.89], ["N", 2.93, 0.0, 0.01], ["Al", 2.41, 0.0, 1.78], ["Al", 2.5, -1.56, -0.88], ["Al", 2.5, 1.56, -0.87], ["Al", -2.49, 0.0, 1.81], ["Al", -2.55, 1.59, -0.89], ["Al", -2.55, -1.59, -0.89], ["Al", -0.09, -1.53, -2.73], ["Al", -0.09, 1.53, -2.74], ["Al", -0.06, -3.14, 0.03], ["Al", -0.06, 3.14, 0.03], ["Al", -0.07, 1.63, 2.72]], "+1": [["N", 0.46, 0.0, 1.83], ["N", -1.89, 0.0, 0.0], ["N", 0.53, 1.59, -0.89], ["N", 0.53, -1.59, -0.89], ["N", 2.9, 0.0, 0.03], ["Al", 2.37, 0.0, 1.8], ["Al", 2.45, -1.56, -0.87], ["Al", 2.46, 1.56, -0.87], ["Al", -2.5, 0.0, 1.8], ["Al", -0.1, 1.53, -2.7], ["Al", -0.1, -1.54, -2.7], ["Al", -2.56, 1.56, -0.86], ["Al", -2.56, -1.57, -0.86], ["Al", -0.09, 3.13, 0.04], ["Al", -0.09, -3.13, 0.04], ["Al", -0.09, -1.6, 2.72]], "0": [["N", 0.42, 0.06, 1.93], ["N", 0.5, 1.7, -0.9], ["N", -1.99, 0.03, 0.01], ["N", 0.5, -1.69, -0.96], ["N", 2.8, 0.02, 0.03], ["Al", 2.29, 0.04, 1.84], ["Al", 2.37, -1.56, -0.88], ["Al", 2.37, 1.61, -0.86], ["Al", -0.14, 1.57, -2.67], ["Al", -0.15, -1.53, -2.69], ["Al", -2.55, 0.04, 1.79], ["Al", -0.14, -3.11, 0.03], ["Al", -2.61, -1.52, -0.84], ["Al", -0.14, -1.54, 2.73], ["Al", -0.14, 3.16, 0.05], ["Al", -2.61, 1.57, -0.83]], "-1": [["N", -2.04, 0.0, 0.04], ["N", 0.56, -1.79, -0.95], ["N", 0.56, 1.79, -0.95], ["N", 0.48, 0.0, 2.08], ["N", 2.81, 0.0, 0.07], ["Al", 2.3, 0.0, 1.88], ["Al", 2.39, -1.59, -0.85], ["Al", 2.39, 1.59, -0.85], ["Al", -0.11, 1.55, -2.64], ["Al", -0.11, -1.55, -2.64], ["Al", -2.52, 0.0, 1.81], ["Al", -2.59, -1.54, -0.8], ["Al", -2.59, 1.55, -0.8], ["Al", -0.11, -3.13, 0.07], ["Al", -0.11, 3.13, 0.07], ["Al", -0.11, -1.58, 2.77]], "-2": [["N", -2.13, 0.0, 0.05], ["N", 0.73, -1.83, -0.97], ["N", 0.73, 1.83, -0.97], ["N", 0.63, 0.0, 2.11], ["Al", 0.01, -1.53, -2.6], ["Al", 0.01, 1.53, -2.6], ["Al", -2.42, 0.0, 1.83], ["Al", -2.49, -1.55, -0.8], ["Al", -2.49, 1.56, -0.8], ["N", 3.05, 0.0, 0.08], ["Al", 2.43, 0.0, 1.85], ["Al", 2.52, -1.56, -0.82], ["Al", 2.52, 1.56, -0.82], ["Al", 0.02, -3.11, 0.07], ["Al", 0.02, 3.11, 0.07], ["Al", 0.01, -1.57, 2.76]]}}}, "notes": {"on all the methods": ["Charges from +3 to −3 were calculated, in a supercell of 96 atoms whose images lie 9.8 Å apart. There, at one mean-value k-point, away from Γ, VASP relaxed 84 defect structures with PBEsol, and then, with r²SCAN, the best at each charge that the defect held. A relaxation stops, often at its first step in the second functional, once it is predicted to gain under 4 meV more in the first or 8 meV in the second (16 after its first step), and that gain is counted. One that runs out of steps may have up to 50 meV left. The size correction (after Kumagai and Oba) uses a static permittivity of 8.9 to 9.6 by axis. Of the structures in PBEsol, 36 began from random distortions, at charges of +3, +2, +1, 0, −1, −2 and −3. Where PBEsol left other forms near the best there, the lowest few were relaxed in r²SCAN too. That stage found no clearly lower state that is counted.", "Only the nearest neighbours are listed, so longer bonds may be left out.", "Every value leaves out spin–orbit coupling, which in r²SCAN hardly changes the host's gap.", "The host was relaxed with its symmetry kept. On a coarser k-mesh that both codes took, VASP's gap with the supercell's PAW files differs from our DFT code's in HSE06 by −0.005 eV (−0.1%), and in DD-RSH-CAM by −0.019 eV (−0.3%).", "DD-RSH-CAM's share of exact exchange comes from the electronic permittivity in r²SCAN, and wasn't made self-consistent. Fitted to the screening in the random-phase approximation on r²SCAN's bands, its inverse range is 1.45 Å⁻¹.", "The search can still miss a lower structure. In 91 settled defects of a random sample, twelve further random starting structures at each charge that they held lowered the least energy at some Fermi level by over 0.1 eV in 11, in r²SCAN's first supercell. The median of those falls was 0.4 eV (17% of the gap), and the largest 1.9 eV. Counting unstable charges too, 27 of 424 states fell by over 0.1 eV. This record's values include no such further random structures.", "To scale any error here, 0.1 eV is 2% of this crystal's gap in HSE06. The tests and other runs of ours that the methods' notes cite mostly used earlier builds of the programs."], "on r²SCAN": ["Its formation energy is below zero at every Fermi level, so either the crystal takes up this defect in bulk, or a competing phase that would limit it isn't listed.", "Aligned by the mean electrostatic potential, HSE06's valence-band top lies 0.65 eV below r²SCAN's, and its conduction-band bottom 0.08 eV above r²SCAN's, whose gap is 4.35 eV with the supercell's settings. Unless it is said below, a deep level stays put while those edges move, so its depth changes by that edge's shift.", "With r²SCAN, VASP also relaxed the states that are stable or nearly so in a larger supercell, of 240 atoms whose images lie 14.4 Å apart, and corrected them likewise. That changed their energies by −0.18 eV at +3, −0.10 eV at +2, −0.05 eV at +1, −0.06 eV at 0, −0.12 eV at −1 and −0.25 eV at −2. The results include those changes, while the structures and the relaxation that follows a capture are the first cell's. Any other charge takes the change of the nearest one that was repeated. Counting from the valence-band top, the first cell alone gave (+2/+1) at 0.42 eV; (+1/0) at 2.39 eV; (0/−1) at 3.43 eV; (−1/−2) at 4.84 eV. A still larger cell might move (−1/−2) by up to as much again, either way.", "At a charge of +3, it has 4 N at 1.76 Å, where B had 4 N at 1.63 to 1.71 Å. At a charge of +2, with one unpaired electron and 85% of the atoms' spin on one Cr, it has 4 N at 1.81 to 1.84 Å, where B had 4 N at 1.63 to 1.71 Å. At a charge of +1, with two unpaired electrons and 94% of the atoms' spin on one Cr, it has 4 N at 1.89 Å, where B had 4 N at 1.63 to 1.71 Å. At a charge of 0, with three unpaired electrons and 96% of the atoms' spin on one Cr, it has 4 N at 1.98 to 2.00 Å, where B had 4 N at 1.63 to 1.71 Å. At a charge of −1, with four unpaired electrons and 96% of the atoms' spin on one Cr, it has 4 N at 2.04 to 2.13 Å, where B had 4 N at 1.63 to 1.71 Å.", "These energies put the crystal 135 meV per atom above its competing phases of other formulas, so it is taken as level with them, which narrows the chemical potentials' range or fixes them.", "At a charge of +1 the defect can capture an electron from the conduction-band bottom, which frees 2.71 eV. The atoms then move, by 1.1 amu^½ Å in mass-weighted distance, and give 0.82 eV to phonons, so the emission peaks at 1.89 eV. Of that relaxation, 0.24 eV is the correction for the cell's size, mostly for the ions' polarisation beyond it. The motion and its forces are only those within the cell. By the forces that set off that motion, the phonons' mean energy is 88 meV, and so the Huang–Rhys factor is 9.3. That makes the band 0.63 eV wide at half its height in the cold, and 0.65 eV at 300 K. The two states' parabolas cross 1.1 eV up, which is the classical barrier to capture without light. Any error in HSE06's gap passes into these energies. Stiff modes rule the phonons' mean energy, so the Huang–Rhys factor is a lower bound. This isn't the light of a transition within Cr's own d or f shells, which wasn't calculated. The electron is taken from its band's edge, though by this method it first traps itself in this crystal, by perhaps 0.32 eV, which would lower the zero-phonon line by as much. In our tests of an earlier version of this method in GaN, emission peaks were 0.15 to 0.9 eV too low, or 4 to 26% of its gap.", "Where Cr has a partly filled d or f shell, its levels are less sure, since r²SCAN misplaces such a shell. That near the valence-band top, and at so high a charge, (+3/+2) may not lie in the gap at all, given the error of the correction for the cell's size.", "N₂ is taken as no richer than at 1000 K and 1 bar, and all else is at 0 K. No growth is in equilibrium with so unstable a crystal. ", "The size correction reaches 2.4 eV in the first supercell, so the energy at a charge of +3 is less sure. The level (+3/+2) lies inside r²SCAN's own valence band, and would leave the gap if it moved with that edge to HSE06's. The level (+2/+1) lies inside r²SCAN's own valence band, and would leave the gap if it moved with that edge to HSE06's. By this method, the last electron at a charge of −2 is bound hardly more deeply, if at all, than one that traps itself in the perfect crystal, which gains perhaps 0.32 eV with its self-interaction avoided. So it may belong or pass to the host, and that charge may not be stable. Its structure at a charge of −2 isn't described here, and may differ by bonds that are broken or made. HSE06 often makes so wide a gap too narrow, by a few tenths of an eV or, in the widest, by over 2 eV, so levels may lie further from one edge or both than is given, and one just inside the true gap may be missed. The edges' error also passes into the formation energies of charged states, and of those with a shallow or localised carrier.", "The chemical potentials rest on energies at 0 K in r²SCAN, by our DFT code, of the elements, the host and any competing phases, each relaxed within its symmetry and searched for lower magnetic states in small cells. Those phases were picked from lists of known and predicted crystals by earlier calculations and learned potentials' estimates, so one may have been missed. Unmeasured cells that seem to be only the host with a little of the guest weren't counted.", "The formation energy depends only on the difference between the two chemical potentials, and other pairs may give the same."], "on HSE06": ["Our DFT code then relaxed the perfect cell and seven of the defect's structures in HSE06, on the same lattice. The perfect cell's atoms moved by up to 0.01 Å, which gained 0.01 eV, and the defect's structures were given the same moves beforehand. The valence-band top and the gap of 5.04 eV are HSE06's by our DFT code for the crystal's own cell, whose atoms were relaxed likewise, but on a k-mesh and with its symmetry kept. That narrowed the gap by 0.04 eV.", "At each structure's end our DFT code searched for a lower electronic state, with the net spin free. The atoms were held in that search, so it can miss a state that is lower only once they have moved. For the states that count it found none more than 0.03 eV lower.", "With r²SCAN, VASP also relaxed the states that are stable or nearly so in a larger supercell, of 240 atoms whose images lie 14.4 Å apart, and corrected them likewise. That changed their energies by −0.18 eV at +3, −0.10 eV at +2, −0.05 eV at +1, −0.06 eV at 0, −0.12 eV at −1 and −0.25 eV at −2. HSE06 wasn't run in that cell, and its energies at those charges are given the same changes. A still larger cell might move a level by up to as much again, either way. Any other charge takes the change of the nearest one that was repeated.", "As the Fermi level rises through the gap, the defect's charge goes from +1 to 0, then −1, then −2. (+1/0) lies 1.95 eV above the valence-band top and 3.09 eV below the conduction-band bottom. (0/−1) lies 2.98 eV above the valence-band top and 2.07 eV below the conduction-band bottom. (−1/−2) lies 4.64 eV above the valence-band top and 0.40 eV below the conduction-band bottom.", "Counting from the valence-band top, the study from r²SCAN's energies, in HSE06's gap of 5.08 eV on r²SCAN's structure, has (+3/+2) at 0.06 eV; (+2/+1) at 0.47 eV; (+1/0) at 2.38 eV; (0/−1) at 3.37 eV; (−1/−2) at 4.71 eV.", "At a charge of +1, with two unpaired electrons and 94% of the atoms' spin on one Cr, it has 4 N at 1.88 Å, where B had 4 N at 1.63 to 1.71 Å. At a charge of 0, with three unpaired electrons and 90% of the atoms' spin on one Cr, it has 4 N at 1.97 to 2.02 Å, where B had 4 N at 1.63 to 1.71 Å. At a charge of −1, with four unpaired electrons and 87% of the atoms' spin on one Cr, it has 4 N at 2.04 to 2.13 Å, where B had 4 N at 1.63 to 1.71 Å. At a charge of −2, with five unpaired electrons and 82% of the atoms' spin on one Cr, it has 4 N at 2.15 to 2.21 Å, where B had 4 N at 1.63 to 1.71 Å.", "The defect's own relaxation in HSE06 gained 0.03 eV at +3, 0.02 eV at +2, 0.01 eV at +1, 0.01 eV at 0, 0.01 eV at −1, 0.01 eV at −2 and 0.02 eV at −3.", "At a charge of −1 the defect can capture a hole from the valence-band top, which frees 2.98 eV. The atoms then move, by 1.0 amu^½ Å in mass-weighted distance, and give 0.84 eV to phonons, so the emission peaks at 2.14 eV. Of that relaxation, 0.24 eV is the correction for the cell's size, mostly for the ions' polarisation beyond it. The motion and its forces are only those within the cell. By the forces that set off that motion, the phonons' mean energy is 78 meV, and so the Huang–Rhys factor is 11. That makes the band 0.60 eV wide at half its height in the cold, and 0.63 eV at 300 K. The two states' parabolas cross 1.4 eV up, which is the classical barrier to capture without light. Any error in HSE06's gap passes into these energies. Stiff modes rule the phonons' mean energy, so the Huang–Rhys factor is a lower bound. This isn't the light of a transition within Cr's own d or f shells, which wasn't calculated. This hybrid's light, as it's calculated here, wasn't checked against measurement.", "Where Cr has a partly filled d or f shell, its levels are less sure, since its starting structures and spins come from semilocal functionals, and a hybrid too can misplace such a shell.", "In the study in r²SCAN, the last electron at a charge of −2 is bound hardly more deeply, if at all, than one that traps itself in the perfect crystal, which gains perhaps 0.32 eV with its self-interaction avoided. So it may belong or pass to the host, and that charge may not be stable. HSE06 often makes so wide a gap too narrow, by a few tenths of an eV or, in the widest, by over 2 eV, so levels may lie further from one edge or both than is given, and one just inside the true gap may be missed."], "on DD-RSH-CAM": ["Our DFT code then relaxed the perfect cell and seven of the defect's structures in DD-RSH-CAM, on the same lattice. The perfect cell's atoms hardly moved. The valence-band top and the gap of 5.89 eV are DD-RSH-CAM's by our DFT code for the crystal's own cell, whose atoms were relaxed likewise, but on a k-mesh and with its symmetry kept. That hardly changed the gap. DD-RSH-CAM's share of exact exchange falls from 100% at short range to 23% at long range, which is the inverse of the crystal's electronic permittivity, and is half way between at 0.3 Å.", "At each structure's end our DFT code searched for a lower electronic state, with the net spin free. The atoms were held in that search, so it can miss a state that is lower only once they have moved. For the states that count it found none more than 0.03 eV lower.", "With r²SCAN, VASP also relaxed the states that are stable or nearly so in a larger supercell, of 240 atoms whose images lie 14.4 Å apart, and corrected them likewise. That changed their energies by −0.18 eV at +3, −0.10 eV at +2, −0.05 eV at +1, −0.06 eV at 0, −0.12 eV at −1 and −0.25 eV at −2. DD-RSH-CAM wasn't run in that cell, and its energies at those charges are given the same changes. A still larger cell might move a level by up to as much again, either way. Any other charge takes the change of the nearest one that was repeated.", "As the Fermi level rises through the gap, the defect's charge goes from +1 to 0, then −1, then −2, then −3. (+1/0) lies 1.91 eV above the valence-band top and 3.98 eV below the conduction-band bottom. (0/−1) lies 3.35 eV above the valence-band top and 2.55 eV below the conduction-band bottom. (−1/−2) lies 5.49 eV above the valence-band top and 0.41 eV below the conduction-band bottom. (−2/−3) lies 5.53 eV above the valence-band top and 0.36 eV below the conduction-band bottom.", "Counting from the valence-band top, the study from r²SCAN's energies, in HSE06's gap of 5.1 eV, has (+3/+2) at 0.06 eV; (+2/+1) at 0.47 eV; (+1/0) at 2.38 eV; (0/−1) at 3.37 eV; (−1/−2) at 4.71 eV. That puts (+3/+2) 5.02 eV, (+2/+1) 4.62 eV, (+1/0) 2.71 eV, (0/−1) 1.72 eV and (−1/−2) 0.38 eV below HSE06's conduction-band bottom.", "At a charge of +1, with two unpaired electrons and 93% of the atoms' spin on one Cr, it has 4 N at 1.87 Å, where B had 4 N at 1.63 to 1.71 Å. At a charge of 0, with three unpaired electrons and 92% of the atoms' spin on one Cr, it has 4 N at 1.97 to 2.03 Å, where B had 4 N at 1.63 to 1.71 Å. At a charge of −1, with four unpaired electrons and 89% of the atoms' spin on one Cr, it has 4 N at 2.06 to 2.14 Å, where B had 4 N at 1.63 to 1.71 Å. At a charge of −2, with five unpaired electrons and 84% of the atoms' spin on one Cr, it has 4 N at 2.19 to 2.24 Å, where B had 4 N at 1.63 to 1.71 Å. At a charge of −3, with four unpaired electrons and 89% of the atoms' spin on one Cr, it has 4 N at 2.06 to 2.12 Å, where B had 4 N at 1.63 to 1.71 Å.", "The defect's own relaxation in DD-RSH-CAM gained 0.10 eV at +3, 0.05 eV at +2, 0.02 eV at +1, 0.02 eV at 0, 0.03 eV at −1, 0.04 eV at −2 and 0.04 eV at −3.", "At a charge of −1 the defect can capture a hole from the valence-band top, which frees 3.35 eV. The atoms then move, by 1.1 amu^½ Å in mass-weighted distance, and give 0.98 eV to phonons, so the emission peaks at 2.36 eV. Of that relaxation, 0.25 eV is the correction for the cell's size, mostly for the ions' polarisation beyond it. The motion and its forces are only those within the cell. By the forces that set off that motion, the phonons' mean energy is 78 meV, and so the Huang–Rhys factor is 13. That makes the band 0.65 eV wide at half its height in the cold, and 0.68 eV at 300 K. The two states' parabolas cross 1.4 eV up, which is the classical barrier to capture without light. Any error in DD-RSH-CAM's gap passes into these energies. Stiff modes rule the phonons' mean energy, so the Huang–Rhys factor is a lower bound. This isn't the light of a transition within Cr's own d or f shells, which wasn't calculated. This hybrid's light, as it's calculated here, wasn't checked against measurement.", "Where Cr has a partly filled d or f shell, its levels are less sure, since its starting structures and spins come from semilocal functionals, and a hybrid too can misplace such a shell.", "The charge −2 is stable by only 0.02 eV, which is within this method's error, so it may not be stable at all. In the study in r²SCAN, the last electron at a charge of −2 and −3 is bound hardly more deeply, if at all, than one that traps itself in the perfect crystal, which gains perhaps 0.32 eV with its self-interaction avoided. So it may belong or pass to the host, and those charges may not be stable."]}, "run_times": ["HSE06 single point, with a search for lower states, in our DFT code, 2 runs (96 atoms): 156 to 1,107 s each on 8 vCPUs (AMD EPYC, Intel Xeon).", "HSE06 relaxation, with a search for lower states, in our DFT code, 8 runs (96 atoms): 151 to 2,621 s each on 8 vCPUs (AMD EPYC, Intel Xeon).", "HSE06 band edges of the host in our DFT code (16 atoms): 18 s on 16 vCPUs (AMD EPYC).", "HSE06 relaxation of the host's own cell in our DFT code (16 atoms): 50 s on 8 vCPUs (AMD EPYC).", "HSE06 band edges of the host in our DFT code (16 atoms): 128 s on 8 vCPUs (Intel Xeon).", "DD-RSH-CAM single point, with a search for lower states, in our DFT code, 2 runs (96 atoms): 243 to 1,769 s each on 8 vCPUs (AMD EPYC, Intel Xeon).", "DD-RSH-CAM relaxation, with a search for lower states, in our DFT code, 8 runs (96 atoms): 151 to 5,720 s each on 8 vCPUs (AMD EPYC, Intel Xeon).", "DD-RSH-CAM band edges of the host in our DFT code (16 atoms): 27 s on 16 vCPUs (AMD EPYC).", "DD-RSH-CAM relaxation of the host's own cell in our DFT code (16 atoms): 93 s on 8 vCPUs (AMD EPYC).", "DD-RSH-CAM band edges of the host in our DFT code (16 atoms): 83 s on 8 vCPUs (AMD EPYC).", "HSE06 single point of a reference in our DFT code, 2 runs (2 to 12 atoms): 19 to 151 s each on 8 vCPUs (AMD EPYC, Intel Xeon).", "r²SCAN single point, with a search for lower states, in our DFT code, 7 runs (96 atoms): 30 to 359 s each on 8 vCPUs (AMD EPYC, Intel Xeon).", "r²SCAN single point of a reference in our DFT code, 2 runs (2 to 12 atoms): 3 to 21 s each on 8 vCPUs (AMD EPYC, Intel Xeon).", "G₀W₀ of the host in our DFT code (16 atoms): 20 s on 16 vCPUs (AMD EPYC).", "G₀W₀ of a doped supercell in our DFT code (96 atoms): 148 s on 16 vCPUs (Intel Xeon)."]}